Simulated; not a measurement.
{"formula": "Ba2FeTe3", "space_group": "Pnma", "property": "magnetic ground state among collinear orders", "method": {"name": "r²SCAN+rVV10", "program": "dft", "known_error": "On insulators without a U in our tests, it told rightly whether a magnet has a net moment or is an antiferromagnet in 124 of 135, missed measured ordered moments by 0.4 μB on average, and gave an order to 9 of 22 that really have none. Its competing phases and elements may have used any of our builds. Put on one zero, their energies agreed within 0.13 meV per atom in nine of ten, but about one magnetic run in fifty ended in another state."}, "notes": ["The moments are spins alone, and a site's is that within a sphere whose radius is about 0.4 of its atom's shortest bond.", "A label such as Te1 counts that element's sites, in the structure's order.", "The values with spin–orbit coupling rest on a further run, with no atom moved and the spins started along c. All the others leave it out.", "r²SCAN's large moments can open a gap in a chalcogenide or pnictide of Fe, Co or Ni that is really a metal, as FeSe is, though a real gap may also be over twice as wide."], "caution": "Some of these results are doubtful; see the notes after them.", "values": {"magnetic_order": "antiferromagnetic", "kind_of_order_is_decided_in_this_method": true, "net_moment_μB_per_formula_unit": 0.0, "site_moments_μB": {"Fe": [3.32, -3.32], "Te1": [0.04, -0.04], "Te2": [0.05, -0.05]}, "with_spin_orbit": {"sizes_of_spin_moments_μB": {"Fe": 3.32}}, "without_it_on_the_same_k_points": {"sizes_of_spin_moments_μB": {"Fe": 3.32}}, "list_of_orders": [{"order": "the ground state's order (spins opposed in all of the Fe–Fe pairs at 4.75 Å, half at 6.20 Å and none at 6.41 Å)", "energy_meV_per_magnetic_atom": -15.8}, {"order": "spins opposed in all of the Fe–Fe pairs at 4.75 Å, half at 6.20 Å and half at 6.41 Å", "energy_meV_per_magnetic_atom": -14.2}, {"order": "spins opposed in all of the Fe–Fe pairs at 4.75 Å, half at 6.20 Å and all at 6.41 Å", "energy_meV_per_magnetic_atom": -13.2}, {"order": "spins opposed in none of the Fe–Fe pairs at 4.75 Å, all at 6.20 Å and all at 6.41 Å", "energy_meV_per_magnetic_atom": -9.4}, {"order": "parallel spins", "energy_meV_per_magnetic_atom": 0}]}, "structure": {"cell": {"a": 9.506, "b": 4.733, "c": 18.9}, "sites": [["Ba", "4c", 0.0922, 0.25, 0.2079], ["Ba", "4c", 0.2586, 0.25, 0.9545], ["Fe", "4c", 0.1317, 0.25, 0.6358], ["Te", "4c", 0.1756, 0.25, 0.7745], ["Te", "4c", 0.3737, 0.25, 0.5675], ["Te", "4c", 0.4925, 0.25, 0.1056]], "relaxed_in": "r²SCAN+rVV10", "starting_structure": "a calculated one from the Open Quantum Materials Database"}, "ground_state": {"method": "r²SCAN+rVV10", "program": "dft", "energy_above_hull_meV_per_atom": 46}, "notes_on_the_results": {"notes": ["By their coarse meshes of k-points, the list's energies can be several meV off.", "Spins are opposed in all of the Fe–Fe pairs at 4.73 Å and in half at 6.18 Å. The spins form (010) layers 2.4 Å apart, two up and two down.", "This is the lowest state found from 11 collinear starts. The list's distances and energies, per Fe, are from rougher runs with fewer k-points, on the structure relaxed from parallel spins. With the two compared states relaxed and with the full k-points, this state lies 16.7 meV per Fe below parallel spins. The list leaves out further states, from −8.4 up."]}}